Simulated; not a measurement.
{"formula": "Na2MgHf2S6", "space_group": "C2/m", "property": "elastic stiffness", "method": {"name": "r²SCAN, from the stresses under strains of about 1% with the atoms relaxed, at 0 K", "program": "dft", "known_error": "In our tests of r²SCAN on semiconductors and insulators without moments, the bulk modulus was typically 6% from the measured one (167 crystals), and the shear modulus 4%, mostly too high (57)."}, "notes": ["The constants are the independent ones, in Voigt's notation, with x along a and y in the plane of a and b.", "The first three moduli are a polycrystal's, as Hill's means of Reuss's and Voigt's bounds, and they give the sound speeds and the Debye temperature. The hydrostatic bulk modulus is a single crystal's, in the limit of zero pressure. The minimum conductivity is Cahill's estimate of what vibrations alone would carry in the same solid fully disordered, at high temperature, and isn't the crystal's.", "An elastically stable crystal can still have unstable vibrations.", "The values leave out spin–orbit coupling.", "The remaining notes are on the crystal's structure and ground state.", "The gap in r²SCAN is typically 20 to 30% too narrow, by our tests."], "values": {"bulk_modulus_GPa": 44.8, "shear_modulus_GPa": 29.4, "young_modulus_GPa": 72.4, "poisson_ratio": 0.23, "elastically_stable": true, "elastic_constants_GPa": {"C11": 126, "C12": 31.6, "C13": 20.1, "C22": 111, "C23": 16.1, "C33": 58.8, "C44": 19.2, "C55": 21.3, "C66": 42.1, "C15": -5.5, "C25": 3.6, "C35": 0.3, "C46": 4.3}, "density_g_per_cm3": 4.31, "hydrostatic_bulk_modulus_GPa": 41.7, "bulk_modulus_bounds_GPa": [41.7, 47.9], "shear_modulus_bounds_GPa": [27.1, 31.7], "universal_anisotropy_index": 1.0, "bulk_over_shear_modulus": 1.52, "young_moduli_along_x_y_z_GPa": [111, 99.7, 54.4], "linear_compressibilities_along_x_y_z_per_TPa": [4.26, 5.78, 14.0], "longitudinal_sound_speed_km_per_s": 4.41, "transverse_sound_speed_km_per_s": 2.61, "mean_sound_speed_km_per_s": 2.89, "debye_temperature_K": 309, "minimum_lattice_thermal_conductivity_W_per_m_K": 0.69}, "structure": {"cell": {"a": 6.391, "b": 11.158, "c": 7.011, "beta": 107.39}, "sites": [["Na", "4g", 0, 0.1639, 0], ["Mg", "2c", 0, 0, 0.5], ["Hf", "4h", 0, 0.3337, 0.5], ["S", "4i", 0.2696, 0, 0.2874], ["S", "8j", 0.2405, 0.1719, 0.7142]], "relaxed_in": "r²SCAN", "starting_structure": "a calculated one from the Alexandria database"}, "ground_state": {"method": "r²SCAN", "program": "dft", "energy_above_hull_meV_per_atom": 0, "magnetic_order": "none"}, "run_times": {"this_property": ["r²SCAN relaxation in a fixed cell for the elastic constants, 9 runs (11 atoms, 100 k-points): from 6 s (3 steps) to 57 s (4 steps) on 16 vCPUs, summing to 3.1 min."]}}